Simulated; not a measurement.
{"formula": "K3Hg2Cl2F5", "space_group": "I4/mmm", "property": "effective masses", "method": {"name": "r²SCAN without spin–orbit coupling or phonons, as the bare bands' conductivity masses, averaged over each edge's carriers at 300 K", "program": "The DFT code and BoltzTraP2 26.3.1", "known_error": "In our tests against HSE06 with spin–orbit coupling, r²SCAN's mean masses were 8% off for the electrons of 12 semiconductors and 13% off for the holes of nine, which were mostly too light."}, "notes": ["A carrier's mass is the harmonic mean over directions.", "The distance to the next band is the least at one k-point, among the states within 0.1 eV of the edge.", "Spin–orbit coupling on its heavy atoms can change the masses markedly.", "Values are capped at 50 mₑ. A heavier mass is only rough, and the interpolation's noise can make it far too light.", "Coordinates of k are in the reciprocal axes of the conventional cell.", "The remaining notes are on the crystal's structure and ground state.", "The gap of a halide in r²SCAN is typically 25 to 35% too narrow, by our tests."], "structure": {"cell": {"a": 4.602, "c": 23.669}, "sites": [["K", "2a", 0, 0, 0], ["K", "4e", 0, 0, 0.1637], ["Hg", "4e", 0, 0, 0.4058], ["Cl", "4e", 0, 0, 0.3], ["F", "2b", 0, 0, 0.5], ["F", "8g", 0, 0.5, 0.0864]], "relaxed_in": "r²SCAN", "starting_structure": "a calculated one from the Alexandria database"}, "values": {"electron_mass_mₑ": 0.53, "electron_density_of_states_mass_mₑ": 0.52, "effective_density_of_conduction_states_at_300_K_per_cm3": 9.3e+18, "conduction_bottom_at": "Γ", "distance_to_the_next_conduction_band_eV": 1.34, "hole_mass_mₑ": 2.6, "hole_masses_by_direction_mₑ": {"in the ab plane": 1.8, "along c": "over 50"}, "hole_density_of_states_mass_mₑ": 6.2, "effective_density_of_valence_states_at_300_K_per_cm3": 3.9e+20, "valence_top_at": "zone-boundary point k = (0.5, 0.5, 0.5)", "distance_to_the_next_valence_band_eV": 0.22}, "ground_state": {"method": "r²SCAN", "program": "dft", "energy_above_hull_meV_per_atom": 20, "magnetic_order": "none"}, "notes_on_the_results": {"notes": ["Holes, whose edge lies at the zone-boundary point k = (0.5, 0.5, 0.5): 1.76 mₑ in the ab plane and 76 along c, with a harmonic mean of 2.61. Their density-of-states mass, with all bands and valleys, is 6.21 mₑ. At the edge's own wavevector, the next band lies 0.22 eV lower. Among the states within 0.1 eV of the edge, that vertical distance is no smaller."]}, "run_times": {"this_property": ["r²SCAN single point with band energies (12 atoms, 49 k-points, bands at 30 k-points): 15 s on 4 vCPUs (Intel Xeon).", "r²SCAN single point with band energies, 4 runs (12 atoms, 49 k-points): from 18 s (bands at 320 k-points) to 35 s (bands at 174 k-points) on 16 vCPUs (Intel Xeon), summing to 1.7 min.", "BoltzTraP2, band interpolation and Boltzmann transport (12 atoms, 4 bands, 419 irreducible k-points): 3 s on 4 vCPUs (Intel Xeon).", "Together these used 28 vCPU-minutes."]}}